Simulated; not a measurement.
{"formula": "AgMg(SO4)2", "space_group": "C2/m", "property": "magnetic ground state among collinear orders", "method": {"name": "r²SCAN", "program": "dft", "known_error": "On insulators without a U in our tests, it told rightly whether a magnet has a net moment or is an antiferromagnet in 124 of 135, missed measured ordered moments by 0.4 μB on average, and gave an order to 9 of 22 that really have none. Its competing phases and elements may have used any of our builds. Put on one zero, their energies agreed within 0.13 meV per atom in nine of ten, but about one magnetic run in fifty ended in another state."}, "notes": ["The moments are spins alone, and a site's is that within a sphere whose radius is about 0.4 of its atom's shortest bond.", "A label such as O2 counts that element's sites, in the structure's order."], "caution": "Some of these results are doubtful; see the notes after them.", "values": {"magnetic_order": "antiferromagnetic", "kind_of_order_is_decided_in_this_method": true, "net_moment_μB_per_formula_unit": 0.0, "site_moments_μB": {"Ag": [0.46, -0.46], "O2": [0.09, -0.09], "O3": 0.0}, "list_of_orders": [{"order": "the ground state's order (spins opposed in half of the Ag–Ag pairs at 4.85 Å and none at 6.86 Å)", "energy_meV_per_magnetic_atom": -14.4}, {"order": "spins opposed in half of the Ag–Ag pairs at 4.85 Å and all at 6.86 Å", "energy_meV_per_magnetic_atom": -14.3}, {"order": "spins opposed in all of the Ag–Ag pairs at 4.85 Å and all at 6.86 Å", "energy_meV_per_magnetic_atom": -12.0}, {"order": "spins opposed in all of the Ag–Ag pairs at 4.85 Å and none at 6.86 Å", "energy_meV_per_magnetic_atom": -11.8}, {"order": "parallel spins", "energy_meV_per_magnetic_atom": 0}]}, "structure": {"cell": {"a": 8.131, "b": 5.292, "c": 6.859, "beta": 93.72}, "sites": [["Ag", "2a", 0, 0, 0], ["Mg", "2c", 0, 0, 0.5], ["S", "4i", 0.3451, 0, 0.2661], ["O", "4i", 0.2334, 0, 0.4231], ["O", "4i", 0.2567, 0, 0.0695], ["O", "8j", 0.0484, 0.2713, 0.72]], "relaxed_in": "r²SCAN", "starting_structure": "a calculated one, made by putting other elements into a structure from the Materials Project or the Crystallography Open Database and relaxing it with the learned potential PET-OMat"}, "ground_state": {"method": "r²SCAN", "program": "dft", "energy_above_hull_meV_per_atom": 11}, "notes_on_the_results": {"notes": ["By their coarse meshes of k-points, the list's energies can be several meV off.", "The crystal lies 11 meV per atom above another structure of this formula, one built by analogy with a form of CuMgS₂O₈, in space group P2_1/c.", "Spins are opposed in half of the Ag–Ag pairs at 4.85 Å and in all at 5.29 Å. The spins form alternating (110) layers, 4.4 Å apart.", "This is the lowest state found from seven collinear starts. The list's distances and energies, per Ag, are from rougher runs with fewer k-points, on the structure relaxed from parallel spins. With the full k-points, and relaxed only where that promised a gain, this state lies 14.3 meV per Ag below parallel spins. Relaxing this order promised next to no gain, so its structure is the one to which the parallel start relaxed. The list leaves out further states, from −0.3 up. In the list, the state at 0 is a metal.", "Without a U, the gap in r²SCAN of a compound with moments on an open d shell can be several times too narrow."]}}